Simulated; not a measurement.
{"formula": "CsTaB2O6", "space_group": "Pmn2_1", "property": "electric field gradients and quadrupole couplings", "method": {"name": "r²SCAN", "program": "dft", "known_error": "In our tests on 74 crystals, 83 quadrupole couplings of various elements lay typically 10% from the measured ones, and within 25% four times in five, though small ones can be far off."}, "notes": ["The gradients are for atoms at rest. Vzz is the tensor's principal value of largest size. A coupling is the size of eQVzz/h, for the isotope's tabulated quadrupole moment Q (Stone, IAEA, INDC(NDS)-0833, 2021). A site's number counts its element's sites in the structure's order.", "Spin–orbit coupling is left out, which can move the gradients at and beside Ta. In our tests it moved some heavy elements' by next to nothing, and Bi's in Bi₂Se₃ by over half.", "The remaining notes are on the crystal's structure and ground state.", "In a wide-gap oxide of Ti, V, Nb, Ta, Mo or W, the gap in r²SCAN is typically 0 to 15% below the measured edge of absorption, by our tests."], "values": {"sites": {"Cs": {"Vzz_1e21_V_per_m2": -4.06, "asymmetry": 0.58, "isotope": "133Cs", "quadrupole_coupling_size_MHz": 0.337, "highest_NQR_line_MHz": 0.07}, "Ta": {"Vzz_1e21_V_per_m2": -17.4, "asymmetry": 0.19, "isotope": "181Ta", "quadrupole_coupling_size_MHz": 1331, "highest_NQR_line_MHz": 284}, "B": {"Vzz_1e21_V_per_m2": 2.51, "asymmetry": 0.24, "Vzz_axis": "at 90° to its shortest bond (to O)", "isotope": "11B", "quadrupole_coupling_size_MHz": 2.46, "highest_NQR_line_MHz": 1.24}, "O1": {"Vzz_1e21_V_per_m2": 0.51, "asymmetry": 0.45, "isotope": "17O", "quadrupole_coupling_size_MHz": 0.316, "highest_NQR_line_MHz": 0.091}, "O2": {"Vzz_1e21_V_per_m2": 8.05, "asymmetry": 0.49, "isotope": "17O", "quadrupole_coupling_size_MHz": 4.99, "highest_NQR_line_MHz": 1.43}, "O3": {"Vzz_1e21_V_per_m2": 5.96, "asymmetry": 0.75, "isotope": "17O", "quadrupole_coupling_size_MHz": 3.69, "highest_NQR_line_MHz": 1.02}, "O4": {"Vzz_1e21_V_per_m2": 6.63, "asymmetry": 0.62, "isotope": "17O", "quadrupole_coupling_size_MHz": 4.1, "highest_NQR_line_MHz": 1.16}}}, "structure": {"cell": {"a": 7.606, "b": 3.91, "c": 9.834}, "sites": [["Cs", "2a", 0, -0.0164, 0], ["Ta", "2a", 0, 0.5592, 0.3852], ["B", "4b", 0.1626, 0.4938, 0.6741], ["O", "2a", 0, 0.0382, 0.3827], ["O", "2a", 0, 0.4806, 0.7402], ["O", "4b", 0.1756, 0.5334, 0.5378], ["O", "4b", 0.1914, 0.5368, 0.2517]], "relaxed_in": "r²SCAN", "starting_structure": "a measured one from the Crystallography Open Database"}, "ground_state": {"method": "r²SCAN", "program": "dft", "energy_above_hull_meV_per_atom": 0, "magnetic_order": "none"}, "notes_on_the_results": {"notes": ["By Löwdin's projections, B's p orbital along the axis of Vzz holds 0.52 electrons, and the two across it 0.62 each on average. These counts move charge from anions to cations, so they compare only between sites with like neighbours, and to about 0.03 electron. In our tests an imbalance of under 0.2 electron followed the gradient poorly."]}, "run_times": {"this_property": ["r²SCAN single point with electric field gradients (20 atoms, 144 k-points): 47 s on 4 vCPUs (AMD EPYC).", "r²SCAN single point (20 atoms, 144 k-points): 81 s on 4 vCPUs (AMD EPYC).", "Together these used 8.5 vCPU-minutes."]}}